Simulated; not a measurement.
{"formula": "ScTiAl4", "space_group": "F-43m", "property": "orbital make-up of the electronic states", "method": {"name": "r²SCAN, with Löwdin's projections of the states", "program": "our DFT code", "known_error": "In our tests on 61 crystals, our DFT code and VASP agreed within 0.05 eV on a centre and 1 point on a share nine times in ten, but another choice of orbitals often changes a share by 10 to 60% of itself, and typically moves a centre by 0.1 eV, or by 0.3 for an early metal's d and 0.7 for a metal's p."}, "notes": ["Our DFT code projects the states on free atoms' orbitals, made orthogonal by Löwdin's method, and our own script averages over energy, so counts and shares are approximate.", "A shell's centre is the mean energy of the middle 80% of its filled states, over all its element's atoms, and its marks are the means around their 10% and 90% points. Its count includes its share of the bonds, so a formally empty shell has one too.", "Energies are from the Fermi level, and states are counted down to −17 eV. A shell may have gaps between its marks, so its centre is a mean and needn't be a level. Weight in a distant band can pull a mark far out, and the centre too.", "Densities of states are of both spins, and are converged to about 5%, except beside narrow peaks and in dips. Those at the Fermi level are averaged over about 0.1 eV, so beside a steep edge they take in its tail.", "The rest of the states lies in shells that aren't named, such as most elements' outer s, or in no orbital, as between the atoms. Most metals' empty p shells aren't projected on, so their neighbours' counts and shares take in part of that weight.", "The d shell of Sc is wide enough to take in part of the neighbours' states, so its weight in the filled states and at the Fermi level can be too high.", "The remaining notes are on the crystal's structure and ground state.", "r²SCAN can give a metal moments that are too large, or that the real one lacks, and can choose the wrong order."], "structure": {"cell": {"a": 7.412}, "sites": [["Sc", "4a", 0, 0, 0], ["Ti", "4c", 0.25, 0.25, 0.25], ["Al", "16e", 0.6247, 0.6247, 0.6247]], "relaxed_in": "r²SCAN", "starting_structure": "a calculated one from the Alexandria database"}, "values": {"filled_shells": {"Sc 3d": {"electrons_per_atom": 1.9, "centre_eV": -1.58, "lower_mark_eV": -4.7, "upper_mark_eV": -0.2}, "Ti 3d": {"electrons_per_atom": 2.9, "centre_eV": -1.12, "lower_mark_eV": -3.5, "upper_mark_eV": -0.2}, "Al 3p": {"electrons_per_atom": 2.4, "centre_eV": -3.66, "lower_mark_eV": -7.9, "upper_mark_eV": -0.9}}, "states_at_the_fermi_level_per_eV_per_atom": 0.42, "mean_states_per_eV_per_atom_in_ranges_from_the_fermi_level": {"−1.5 to 0 eV": 0.6, "−0.3 to 0 eV": 0.62, "0 to 0.3 eV": 0.23, "0 to 1.5 eV": 0.59}, "shares_at_the_fermi_level_percent": {"Ti 3d": 45, "Sc 3d": 24, "Al 3p": 20, "the rest": 11}, "states_at_the_fermi_level_per_eV_per_atom_of_its_element": {"Sc 3d": 0.61, "Ti 3d": 1.12, "Al 3p": 0.12}}, "ground_state": {"method": "r²SCAN", "program": "our DFT code", "energy_above_hull_meV_per_atom": 53, "magnetic_order": "ferromagnetic"}, "notes_on_the_results": {"notes": ["Within 1.5 eV of the Fermi level the density of states, per eV and atom and averaged over about 0.1 eV, is highest (1.09) at +1.35 eV. Within 1.5 eV of the Fermi level it is lowest (0.20) at +0.25 eV."]}, "run_times": {"this_property": ["Our DFT code, r²SCAN single point with density of states (6 atoms, 8×8×8 k-mesh, 15×15×15 k-mesh for the density of states, spin-polarised): 57 s on 4 vCPUs (AMD EPYC)."]}}